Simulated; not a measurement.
{"formula": "SrRuZn3", "space_group": "Pm-3m", "property": "Bader charges", "method": {"name": "r²SCAN, with Bader's analysis of the density", "program": "our DFT code", "known_error": "In our tests on over 100 crystals, our DFT code's and VASP's mean charges of an element differed by 0.01 e in the median, and by about 0.3 e at most, in perchlorates, where our DFT code's match a calculation with all the electrons."}, "notes": ["A Bader charge is not an oxidation state: in a salt it's usually smaller, and in an alloy it also counts how the atoms share the space.", "Our own script averages the atoms' charges, and gives any maximum of the density on a bond between two like atoms of a non-metal or metalloid to those atoms.", "Electrons between the atoms, as in an electride, count as an atom's unless the density has a maximum there."], "values": {"mean_charges_e": {"Sr": 1.45, "Ru": -0.97, "Zn": -0.16}, "mean_basin_volumes_Å3": {"Sr": 20.8, "Ru": 23.0, "Zn": 22.1}}, "structure": {"cell": {"a": 4.791}, "sites": [["Sr", "1a", 0, 0, 0], ["Ru", "1b", 0.5, 0.5, 0.5], ["Zn", "3c", 0, 0.5, 0.5]], "relaxed_in": "r²SCAN", "starting_structure": "a calculated one from the Alexandria database"}, "ground_state": {"method": "r²SCAN", "program": "our DFT code", "energy_above_hull_meV_per_atom": 69, "magnetic_order": "none"}, "run_times": {"this_property": ["Our DFT code, r²SCAN single point with Bader charges (5 atoms, 864 k-points): 14 s on 4 vCPUs (Intel Xeon)."]}}